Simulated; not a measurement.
{"fragment": "Al(N(CH3)2)I", "formula": "AlC2H6NI", "face": "D0₂₃-ZrAl₃(110)", "about": "Part of a network of reactions for the thermal atomic layer deposition of ZrAl3 on itself. The slab was cut from the crystal at rev-vdW-DF2's lattice (a = 4.007, c = 17.296 Å), and is 8.6 Å thick, with its lowest 57% of atoms held and Al outermost. In rev-vdW-DF2 it had the lowest surface energy of 26 endings of 5 low-index faces that aren't polar, each in its smallest cell, at chemical potentials midway between those of the film's equilibria with its two neighbouring solids. In rev-vdW-DF2's tests of this slab with Cl, CO and an adatom, a finer k-mesh than the energies' moved an energy of adsorption by up to 0.03 eV (1.9%), a wider cell (where the site was the same) by 0.01 eV (0.7%), and more held layers by 0.05 eV (3.6%), where the percentages are of those energies' mean size. The film is taken to be this form of the crystal, though it may grow in another, or be amorphous.", "method": "Plane-wave PAW DFT. rev-vdW-DF2 made the structures and vibrations, from starts that learned potentials proposed, and r²SCAN+rVV10, optB88-vdW and RPBE are single points on those structures. optB88-vdW is close kin to rev-vdW-DF2, so their agreement shows little, and RPBE has no dispersion, so it binds large fragments too weakly. A star marks what is adsorbed. Each fragment is alone in its cell on a clean face, where a film that grows is crowded and rough. Energies are electronic, with no zero-point energy unless they say so. The slab is Al66Zr18, with its lowest 48 atoms held, in a cell of 1.47 nm² by 25 Å, with a dipole correction. Its k-mesh is 2×2 shifted for structures and 3×3 shifted for energies, which are extrapolated from a Gaussian smearing of 0.2 eV. Each energy had a search for lower electronic states. rev-vdW-DF2's also tested for a magnet, and the other methods have spin only where it found one. Free molecules and solids were relaxed in rev-vdW-DF2 too, in cells and meshes of their own, and each method has one cutoff for them and the slab. Atoms count as bonded within 1.22 times the sum of their covalent radii plus 0.1 Å, and hollows of different stacking aren't told apart. Wavenumbers are with the slab held still, so by the reduced mass the stretch of a bond to one of its atoms is too low, by up to about half where that atom is much the lighter.", "search": "The learned potential PET-MAD relaxed 112 starts, which were made by docking it at random sites. It then tried 96 changes to the lowest. Another learned potential relaxed 144 more starts. DFT relaxed 4 of the proposed structures.", "known_errors": ["Against 9 binding energies of H, O and small molecules on Ru, Rh and Ir, derived from measurements, the mean absolute error was 0.33 eV (29% of the mean size) in rev-vdW-DF2, 0.49 (43%) in r²SCAN+rVV10, 0.33 (29%) in optB88-vdW and 0.29 (25%) in RPBE. In rev-vdW-DF2, all of them were too strong. RPBE's error is mostly that of NH₃ and two alkanes, which it binds too weakly or not at all. In rev-vdW-DF2, 7 differences between them of over 0.2 eV (0.61 on average) were 25% off, and 100% had the right sign. So rev-vdW-DF2 missed our pass mark (0.2 eV and 25%, with differences under 50% off and 85% right in sign). Trends between faces are barely tested. No measured case had a halogen, a precursor or a large ligand, or was on Mo or a compound.", "In all 26 whole reactions that were checked against tabulated enthalpies (of metal halides, carbonyls and RuO₄), all four methods put the way from the gaseous precursor to the film too far uphill, by a mean 1.6 to 1.9 eV a molecule (47% to 57% of the mean size). Their spread doesn't show this error, and how it's shared among the steps is unknown.", "A random 75 early fragments were searched again, about three times as hard and from another seed. In rev-vdW-DF2 that found a state over 0.1 eV lower (3% of a mean formation energy) in 6 of them, by at most 0.8 eV. The larger ones among them had had about 50 to 65 starts on PET-MAD, where later ones have 112."], "first_starts_that_became_something_else_on_PET-MAD": {"Al(N(CH3)2)* + I*": 16}, "formation_energy_eV": {"reaction": "Al(solid) + 2 CH4(g) + NH3(g) + HI(g) → Al(N(CH3)2)I* + 3 H2(g)", "rev-vdW-DF2": -1.45, "r²SCAN+rVV10": -1.31, "optB88-vdW": -1.63, "RPBE": -0.07, "range": "1.56 eV, 140% of their mean size (0.32 eV without RPBE)", "signs": "agree"}, "in_rev-vdW-DF2": {"bonded": "Al to 4 Al and 1 Zr; N to 1 Al", "bonds_to_the_slab_Å": {"Al1–Zr(s)": [2.72], "Al1–Al(s)": [2.79, 2.9, 2.99, 3.06], "N6–Al(s)": [2.04]}, "own_bonds_Å": {"Al1–N6": 1.96, "C2–N6": 1.48, "N6–C7": 1.48, "Al1–I11": 2.58}, "bader_charge_e": -0.67, "bader_charges_e": {"Al1": 0.95, "C2": 0.28, "N6": -1.52, "C7": 0.29, "I11": -0.71}, "work_function_eV": {"clean": 4.21, "with_it": 4.11}, "d_band_centre_of_the_bonded_atoms_when_clean_eV": 1.24, "largest_move_of_a_slab_atom_Å": 0.24, "poses_and_their_eV_above_it_on_the_structures_mesh": [["Al to 4 Al and 1 Zr; N to 1 Al", 0.0], ["Al to 4 Al and 1 Zr; N to 1 Al", 0.1]], "structure_Å": "Al1 0.00 0.00 1.19; C2 2.34 1.09 2.52; H3 3.43 1.05 2.65; H4 2.08 1.99 1.93; H5 1.87 1.18 3.52; N6 1.84 -0.12 1.84; C7 2.17 -1.31 2.66; H8 1.80 -2.23 2.18; H9 1.70 -1.23 3.66; H10 3.26 -1.40 2.79; I11 -1.63 -0.16 3.19; Zr(s) -0.27 0.18 -1.51; Al(s) -0.73 2.66 0.04; Al(s) -2.75 0.65 0.03; Al(s) 2.44 -0.32 -0.11; Al(s) 0.29 -2.44 -0.34"}, "run_times": ["a search for a fragment's poses with the learned potential PET-MAD (95 atoms): 699 s on 16 vCPUs (Intel Xeon).", "relaxations with a learned potential, and not DFT (95 atoms): 22 s on one shared H100.", "rev-vdW-DF2 relaxation of a slab, 5 runs (84 to 95 atoms): 34 to 177 s each on 16 vCPUs (AMD EPYC, Intel Xeon).", "rev-vdW-DF2 single point on a slab, with a search for lower electronic states, 3 runs (84 to 95 atoms): 63 to 476 s each on 16 vCPUs (AMD EPYC, Intel Xeon).", "r²SCAN+rVV10 single point on a slab, with a search for lower electronic states, 2 runs (84 to 95 atoms): 99 to 243 s each on 16 vCPUs (AMD EPYC, Intel Xeon).", "optB88-vdW single point on a slab, with a search for lower electronic states, 2 runs (84 to 95 atoms): 56 to 106 s each on 16 vCPUs (AMD EPYC, Intel Xeon).", "RPBE single point on a slab, with a search for lower electronic states, 2 runs (84 to 95 atoms): 31 to 38 s each on 16 vCPUs (AMD EPYC).", "rev-vdW-DF2 force constants of an adsorbate by finite differences in the DFT code, 2 runs (95 atoms): 490 to 614 s each on 16 vCPUs (AMD EPYC)."]}